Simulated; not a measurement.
{"formula": "ScB2", "space_group": "P6/mmm", "property": "relaxed structure and ground state", "method": {"name": "BEEF-vdW", "program": "VASP 6.6.1", "in_general": "The crystal is relaxed with density functional theory in VASP, a plane-wave PAW code, using BEEF-vdW, a nonlocal van der Waals functional that was trained on molecules, solids and surfaces, with spin. DFT starts from a learned potential's guess (PET-MAD or PET-OMat) where that lies near the starting structure, and from the starting structure too where the guess goes far. A few collinear magnetic orders are tried wherever a moment survives, and the relaxation keeps the starting symmetry unless such an order lowers it. All this is at 0 K, for perfectly ordered crystals, without zero-point energy, spin–orbit coupling or a Hubbard U. VASP gives the energies, forces and stresses, and our own optimiser moves the atoms and the cell, with the stress corrected for the finite cutoff."}, "values": {"volume_Å3_per_atom": 10.01, "density_g_per_cm3": 3.68, "formation_energy_eV_per_atom": -0.847, "band_gap_eV": 0.0, "magnetic_order": "none"}, "structure": {"cell": {"a": 3.139, "c": 3.52}, "sites": [["Sc", "1a", 0, 0, 0], ["B", "2d", "1/3", "2/3", 0.5]], "relaxed_in": "BEEF-vdW", "starting_structure": "a measured one from the Crystallography Open Database", "before_relaxation": {"space_group": "P6/mmm", "cell": {"a": 3.15, "c": 3.52}, "sites": [["Sc", "1a", 0, 0, 0], ["B", "2d", "1/3", "2/3", 0.5]]}}, "measured": ["Measured at an unlisted temperature: a = 3.150 Å and c = 3.520 Å (Inorganic Materials (USSR) 3, 1304, 1967; COD 1510831). The relaxed volume is 0.7% smaller."], "notes_on_the_results": {"notes": ["Relaxed ScB₂: space group P6/mmm, 3 atoms in the primitive cell, 10.01 Å³ per atom, 3.68 g/cm³", "Neighbours: Sc has 12 B at 2.53 Å and 8 Sc (6 at 3.14 and 2 at 3.52 Å). B has 3 B at 1.81 Å and 6 Sc at 2.53 Å.", "Formation energy: −0.847 eV per atom, from hcp Sc (space group P6_3/mmc, ferromagnetic in BEEF-vdW, unlike the real metal) and α-rhombohedral B (space group R-3m).", "Magnetism: no moments. No lower state came from starting with parallel spins.", "Band gap (BEEF-vdW): none, so it is a metal. The density of states at the Fermi level, averaged over about 0.1 eV, is 0.32 per eV per atom."]}, "run_times": {"this_calculation": ["VASP, BEEF-vdW single point, 3 runs (3 atoms, light settings): from 12 s (900 k-points) to 25 s (900 k-points, spin-polarised) on 16 vCPUs, summing to 52 s.", "The learned potential PET-OMat, finite-difference Hessian to precondition DFT's relaxation, 2 runs (3 atoms): 9 to 11 s each on 4 vCPUs (AMD EPYC).", "VASP, BEEF-vdW relaxation, 2 runs (3 atoms): 64 s (900 k-points, 4 steps) and 74 s (4,335 k-points, 3 steps) on 16 vCPUs (AMD EPYC).", "VASP, BEEF-vdW single point with band energies (3 atoms, 1,617 k-points, bands at 288 k-points): 49 s on 16 vCPUs (AMD EPYC).", "Together these used 65 vCPU-minutes."]}}